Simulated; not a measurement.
{"formula": "BaMg2AgIn", "space_group": "I4mm", "property": "relaxed structure and formation energy", "method": {"name": "r²SCAN", "program": "dft", "known_error": "On alloys and other crystals with few anions or none in our tests, it missed measured formation enthalpies by 0.05 eV per atom and volumes by 1.5% on average. Its competing phases and elements may have used any of our builds. Put on one zero, their energies agreed within 0.13 meV per atom in nine of ten, but about one magnetic run in fifty ended in another state."}, "notes": ["A learned potential took the relaxation's first steps, and DFT finished it. No distortion of lower symmetry was looked for, except any that an order of spins or orbitals brings, so the crystal may be unstable against one.", "The hull is built from a list of measured and predicted phases of these elements, in the same method. Most of those were relaxed by a learned potential and then loosely by DFT, which in a few left the potential's cell as it was.", "In our tests the cohesive energies of 22 transition metals missed by 0.4 eV per atom on average, and a compound carries its elements' errors in proportion.", "The states at the Fermi level are averaged over about 0.1 eV.", "The formation energy is relative to bcc Ba, hcp Mg, fcc Ag and tetragonal In.", "Our list of phases has no other structure of this formula, so none was compared."], "caution": "Some of these results are doubtful; see the notes after them.", "structure": {"cell": {"a": 4.778, "c": 12.456}, "sites": [["Ba", "2a", 0, 0, 0], ["Mg", "4b", 0, 0.5, 0.246], ["Ag", "2a", 0, 0, 0.6174], ["In", "2a", 0, 0, 0.3873]], "relaxed_in": "r²SCAN", "before_relaxation": {"source": "a calculated one from the Open Quantum Materials Database", "space_group": "I4mm", "cell": {"a": 4.738, "c": 12.704}, "sites": [["Ba", "2a", 0, 0, 0], ["Mg", "4b", 0, 0.5, 0.2441], ["Ag", "2a", 0, 0, 0.6153], ["In", "2a", 0, 0, 0.3873]]}}, "values": {"formation_energy_eV_per_atom": -0.287, "energy_above_hull_meV_per_atom": 61, "cohesive_energy_eV_per_atom": 2.43, "band_gap_eV": 0.0, "states_at_fermi_level_per_eV_per_atom": 0.87, "unenhanced_sommerfeld_coefficient_mJ_per_K2_per_mol_of_atoms": 2.04, "density_g_per_cm3": 4.77, "volume_Å3_per_atom": 28.44, "magnetic_order": "none", "dimensions_of_bonding": 3, "is_polar": true, "nearest_neighbours_Å": {"Ag–In": 2.87, "Mg–Ag": 2.88, "Ba–In": 3.66}, "neighbours": {"Ba": "4 In at 3.66 Å, 4 Ag at 3.68 Å and 8 Mg (4 at 3.89 and 4 at 3.96 Å)", "Mg": "2 Ag at 2.88 Å, 2 In at 2.97 Å, 4 Mg at 3.38 Å and 4 Ba (2 at 3.89 and 2 at 3.96 Å) [distorted cuboctahedron]", "Ag": "1 In at 2.87 Å, 4 Mg at 2.88 Å and 4 Ba at 3.68 Å", "In": "1 Ag at 2.87 Å, 4 Mg at 2.97 Å and 4 Ba at 3.66 Å"}, "lowest_mixture_of_other_formulas": [{"formula": "BaMgIn", "space_group": "P4/nmm", "share_of_atoms": 0.6, "formation_energy_eV_per_atom": -0.439, "structure_is_from": "Alexandria"}, {"formula": "MgAg", "space_group": "Pm-3m", "share_of_atoms": 0.4, "formation_energy_eV_per_atom": -0.211, "structure_is_from": "the Materials Project"}], "energy_above_that_mixture_meV_per_atom": 61}, "notes_on_the_results": {"notes": ["In a separate calculation of its elastic constants at 0 K, a strain lowered the structure's energy, so it came out mechanically unstable. These values are for it undistorted.", "No moments survive from a start with parallel spins. The first, coarse run had moments, which died in the relaxation."]}, "run_times": {"relaxation_and_ground_state": ["The learned potential PET-MAD, first guess at the structure, which DFT may not use (5 atoms): 9 s on 4 vCPUs (AMD EPYC).", "r²SCAN single point, 4 runs (5 atoms): from 6 s (243 k-points, light settings) to 14 s (800 k-points) on 4 vCPUs (AMD EPYC), summing to 36 s.", "r²SCAN relaxation, 2 runs (5 atoms, 256 k-points, spin-polarised, 5 steps): 25 to 41 s each on 4 vCPUs.", "r²SCAN single point with band energies (5 atoms, 400 k-points, bands at 153 k-points): 23 s on 4 vCPUs (Intel Xeon).", "Together these used 8.9 vCPU-minutes."]}}